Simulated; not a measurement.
{"formula": "Ag(HF2)2", "space_group": "Fddd", "property": "electric field gradients and quadrupole couplings", "method": {"name": "r²SCAN+rVV10", "program": "dft", "known_error": "In our tests on 74 crystals, none a known magnet or with a U, 83 quadrupole couplings lay typically 10% from the measured ones, but small ones can be far off, and in four salts with nearly degenerate d orbitals Fe's Mössbauer splittings were mostly 1.6 to 3 times too large."}, "notes": ["The gradients are for atoms at rest. Vzz is the tensor's principal value of largest size. A coupling is the size of eQVzz/h, for the isotope's tabulated quadrupole moment Q (Stone, IAEA, INDC(NDS)-0833, 2021).", "Our tests had no ²H.", "The remaining notes are on the crystal's structure and ground state.", "A non-collinear magnetic order, of which none was calculated, may be lower.", "Without a U, the gap in r²SCAN+rVV10 of a compound with moments on an open d shell can be several times too narrow.", "r²SCAN+rVV10 can choose the wrong magnetic order, or give one to a crystal that really has none."], "caution": "The crystal's structure or ground state is in some doubt; see the notes after the results.", "structure": {"origin_choice": 2, "cell": {"a": 5.217, "b": 10.018, "c": 11.518}, "sites": [["Ag", "8a", 0.125, 0.125, 0.125], ["H", "16g", 0.125, 0.125, 0.5026], ["F", "32h", 0.0904, 0.3595, 1.0041]], "relaxed_in": "r²SCAN+rVV10", "starting_structure": "a calculated one, made by putting other elements into a structure from the Materials Project or the Crystallography Open Database and relaxing it with the learned potential PET-OMat"}, "values": {"sites": {"Ag": {"Vzz_1e21_V_per_m2": -16.5, "asymmetry": 0.27}, "H": {"Vzz_1e21_V_per_m2": 1.1, "asymmetry": 0.12, "Vzz_axis": "towards a neighbouring F", "isotope": "2H", "quadrupole_coupling_size_MHz": 0.076, "highest_NQR_line_MHz": 0.059}, "F": {"Vzz_1e21_V_per_m2": 14.6, "asymmetry": 0.55}}}, "ground_state": {"method": "r²SCAN+rVV10", "program": "dft", "energy_above_hull_meV_per_atom": 51, "magnetic_order": "antiferromagnetic"}, "notes_on_the_results": {"notes": ["Among the atoms of H, Vzz lies along 2 different directions.", "The gradients are those of the magnetic state, whose order, uneven filling of the orbitals or slight distortion can give a site a gradient or an asymmetry that the structure's symmetry forbids. Where it makes a site's atoms differ, the largest is given. Vzz runs from +13.4 to +14.6 at F. An NQR line leaves out the hyperfine field of that order, which would split it.", "The remaining notes are on the crystal's structure and ground state.", "In its magnetic order, a distortion strains the crystal by up to 1.7% and shifts atoms by up to 0.06 Å, which is averaged out in the structure that is given."]}, "run_times": {"this_property": ["r²SCAN+rVV10 single point with electric field gradients (28 atoms, 140 k-points, spin-polarised): 53 s on 16 vCPUs (Intel Xeon)."]}}